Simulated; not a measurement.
{"formula": "ZrTiPd14", "space_group": "P4/mmm", "property": "optical response and colour of a metal", "method": {"name": "r²SCAN", "program": "dft", "known_error": "In our tests on 21 metals, its reflectance near 633 nm missed the measured one by 4 percentage points in the median, but by 19 to 28 in copper, TiN and AuAl₂, and in an earlier test by 38 in VN."}, "notes": ["The spectrum is that of independent particles, without local fields or spin–orbit coupling. The free electrons' damping isn't calculated, but taken as 0.1 eV. The transitions between bands are smeared by 0.1 eV, and their lifetimes, which would smooth peaks and dips, are left out.", "A reflectance is a flat surface's at normal incidence, and the colour is that of its mirror reflection in daylight. They and ε are means over polarisations. The film is free-standing and has that mean ε, and the sunlight is AM1.5G. The sphere is far smaller than the wavelength, and a value for a range is a mean over photon energy.", "The lowest plasmon is taken as the first energy at which ε₁ rises through zero with an ε₂ under 2, or under 5 if that zero is sharp. The strongest peak of energy loss can lie far higher. Over 8 eV ε₁ often grazes zero, so the plasmon can be many eV wide, and another zero could have counted. Its energy hasn't been tested against measurement."], "structure": {"cell": {"a": 5.57, "c": 7.841}, "sites": [["Zr", "1a", 0, 0, 0], ["Ti", "1c", 0.5, 0.5, 0], ["Pd", "1b", 0, 0, 0.5], ["Pd", "1d", 0.5, 0.5, 0.5], ["Pd", "2e", 0, 0.5, 0.5], ["Pd", "2f", 0, 0.5, 0], ["Pd", "8r", 0.2528, 0.2528, 0.2455]], "relaxed_in": "r²SCAN", "starting_structure": "a calculated one from the Alexandria database"}, "values": {"unscreened_plasma_energy_of_free_electrons_eV": 4.07, "least_unscreened_plasma_energy_over_polarisations_eV": 3.56, "polarisation_of_plasmon_and_onset": "across c", "lowest_plasmon_eV": 8.42, "interband_onset_eV": null, "reflectance_percent": {"450 nm": 59, "550 nm": 62, "633 nm": 62, "650 nm": 62}, "permittivity_at_633_nm": {"ε1": -4.0, "ε2": 29}, "interband_ε2": {"0.5 eV": 86, "0.75 eV": 48, "1 eV": 36, "1.25 eV": 28, "1.5 eV": 35, "2 eV": 29, "3 eV": 18, "5 eV": 5.8}, "plasmonic_quality_−ε1/ε2_at_633_nm": 0.14, "colour_CIELAB": {"L*": 83, "a*": 0, "b*": 2, "C*": 2}, "sunlight_absorbed_by_an_opaque_piece_percent": 36, "daylight_through_a_10_nm_film_percent": 16, "width_of_hyperbolic_range_eV": 0.0, "absorption_of_a_small_sphere_in_water_um2_per_um3": {"400 to 700 nm": 12, "700 to 1350 nm": 4.2}, "mean_interband_ε2_from_800_to_2500_nm": 42}, "ground_state": {"method": "r²SCAN", "program": "dft", "energy_above_hull_meV_per_atom": 34, "magnetic_order": "none"}, "notes_on_the_results": {"notes": ["The free electrons' plasma energy is 4.07 eV (4.3 across c and 3.6 along c). The plasmon is given for light polarised across c, where the crystal conducts best. That polarisation's ε₁ first rises through zero at 1.37 eV, but with an ε₂ of 29 that is too damped to count as a plasmon. The lowest zero that is sharp, or has little loss, is the plasmon at 8.42 eV.", "For light polarised across c, the ε₂ of the transitions between bands is already over 1 at 0.3 eV, the lowest energy that is looked at, so no onset is given. A clear window, in which it stays under 1 just above the plasmon, is looked for only where the plasmon lies under 5 eV.", "At 633 nm, depending on the polarisation, it reflects 61% across c and 64% along c, a contrast of 3 points.", "The absorption of a small sphere of it in water has no strong, clear peak between 0.5 and 5 eV, but rises to 91 μm² per μm³ by 5 eV. The sphere's plasmon needs ε₁ near −3.5 and a small ε₂.", "From 1.53 eV to 1.79 eV, ε₁ is negative for one polarisation and positive for another, and that is the widest of several such stretches. But to count as hyperbolic it has to be larger in size than ε₂ in both, and no such range is 0.05 eV wide. Within that stretch it comes nearest at 1.61 eV, where ε is −2.5 + 33i across c and 3.2 + 41i along c."]}, "run_times": {"this_property": ["r²SCAN single point with independent-particle optics (16 atoms, 256 k-points, 294 bands, k·p interpolation between the k-points): 7.0 min on 4 vCPUs (Intel Xeon)."]}}